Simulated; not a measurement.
{"formula": "Ni5Cu", "space_group": "Amm2", "property": "Bader charges", "method": {"name": "r²SCAN, with Bader's analysis of the density", "program": "our DFT code", "known_error": "In our tests on over 100 crystals, our DFT code's and VASP's mean charges of an element differed by 0.01 e in the median, and by about 0.3 e at most, in perchlorates, where our DFT code's match a calculation with all the electrons."}, "notes": ["A Bader charge is not an oxidation state: in a salt it's usually smaller, and in an alloy it also counts how the atoms share the space.", "Our own script averages the atoms' charges, and gives any maximum of the density on a bond between two like atoms of a non-metal or metalloid to those atoms.", "Electrons between the atoms, as in an electride, count as an atom's unless the density has a maximum there.", "The remaining notes are on the crystal's structure and ground state.", "r²SCAN can give a metal moments that are too large, or that the real one lacks, and can choose the wrong order."], "caution": "The crystal's structure or ground state is in some doubt; see the notes after the results.", "structure": {"cell": {"a": 4.06, "b": 2.463, "c": 12.816}, "sites": [["Ni", "2a", 0, 0, 0], ["Ni", "2a", 0, 0, 0.3316], ["Ni", "2a", 0, 0, 0.6646], ["Ni", "2b", 0.5, 0, 0.1125], ["Ni", "2b", 0.5, 0, 0.7748], ["Cu", "2b", 0.5, 0, 0.4432]], "relaxed_in": "r²SCAN", "starting_structure": "a calculated one from the Alexandria database"}, "values": {"mean_charges_e": {"Ni": -0.01, "Cu": 0.03}, "mean_basin_volumes_Å3": {"Ni": 10.7, "Cu": 10.6}}, "ground_state": {"method": "r²SCAN", "program": "our DFT code", "energy_above_hull_meV_per_atom": 62, "magnetic_order": "ferromagnetic"}, "notes_on_the_results": {"notes": ["The remaining notes are on the crystal's structure and ground state.", "Another structure of this formula, one from Alexandria in space group P4/mmm, lies 38 meV per atom below the crystal."]}, "run_times": {"this_property": ["Our DFT code, r²SCAN single point with Bader charges (6 atoms, 1,280 k-points, spin-polarised): 7.6 min on 4 vCPUs (Intel Xeon)."]}}